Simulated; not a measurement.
{"formula": "SrCaO2", "space_group": "P4/mmm", "property": "lattice thermal conductivity", "of": {"temperature_K": 300}, "method": {"name": "the phonons' Boltzmann equation with three-phonon, four-phonon and isotope scattering, and wave-like tunnelling between branches, on forces from r²SCAN", "program": "The DFT code, phono3py 4.13 and FourPhonon 1.3, with our own scripts for the force constants", "known_error": "In our test of r²SCAN near 300 K on 7 crystals with such strongly damped phonons, it was typically a factor of 1.4 from the measured value, and mostly too low."}, "notes": ["Sr and Ca are ordered here on sites with like surroundings, over which a real sample may mix them at random. The conductivity is the ordered model's. Scattering by disorder is left out, so the disordered alloy's may be several times lower, above all where it mixes unlike masses.", "The conductivity is a mean over directions, for the perfect lattice as it is at 0 K, whether or not that survives to this temperature.", "The force constants were fitted to the forces in 96 randomly displaced supercells, with Born charges found by perturbation theory with r²SCAN.", "The strongest bonds set the cubic forces' share, which says little of a loosely held atom.", "The carriers' medians are weighted by the heat that each mode carries, and that of the free path needn't be the product of the other two. These medians follow whichever modes still carry the heat, so more scattering can raise them.", "Branches are counted from the lowest at each wavevector.", "The phonons' mesh has 3,757 wavevectors, and a listed mode's share of the heat is that of all its equivalent wavevectors together. The modes nearest Γ also stand for the longer waves that the mesh misses, so their shares, and those of the lowest frequencies, depend on the mesh. The four-phonon rates are sampled at random, so the lifetime and share of a mode that is scattered mostly that way can be far off.", "Tunnelling between branches is in the conductivity, and is left out of the shares of the heat and of the medians.", "An element's sites are numbered in the order in which the structure lists them.", "Wavevectors q are in the reciprocal axes of the conventional cell.", "The remaining notes are on the crystal's structure and ground state.", "The gap in r²SCAN is typically 20 to 30% too narrow, by our tests."], "caution": "Some of these results are doubtful; see the notes after them.", "structure": {"cell": {"a": 3.534, "c": 4.993}, "sites": [["Sr", "1a", 0, 0, 0], ["Ca", "1d", 0.5, 0.5, 0.5], ["O", "1b", 0, 0, 0.5], ["O", "1c", 0.5, 0.5, 0]], "relaxed_in": "r²SCAN", "starting_structure": "a calculated one from the Materials Project"}, "values": {"conductivity_W_per_m_K": 6.8, "conductivity_by_axis_W_per_m_K": {"a": 7.1, "b": 7.1, "c": 6.3}, "isotopically_pure_conductivity_W_per_m_K": 6.8, "conductivity_in_100_nm_grains_W_per_m_K": 4.3, "conductivity_by_axis_within_one_100_nm_grain_W_per_m_K": {"a": 4.6, "b": 4.6, "c": 3.8}, "frequency_below_which_heat_is_carried_in_100_nm_grains_cm-1": {"50%": 105, "90%": 257}, "percent_of_heat_by_the_lowest_three_branches_in_100_nm_grains": 76, "lattice_thermal_diffusivity_mm2_per_s": 2.9, "isochoric_heat_capacity_MJ_per_m3_K": 2.33, "heat_carriers": {"median_free_path_nm": 30, "median_speed_km_per_s": 3.7, "median_lifetime_ps": 7.6, "percent_of_heat_capacity_that_carries_half_the_heat": 0.78}, "frequency_below_which_heat_is_carried_cm-1": {"50%": 77, "90%": 223}, "percent_of_heat_by_frequency_cm-1": {"0 to 50": 36, "50 to 100": 28, "100 to 150": 21, "150 to 200": 4, "200 to 250": 5, "250 to 300": 4, "over 300": 4}, "percent_of_heat_by_branch": {"1": 39, "2": 27, "3": 19, "4": 1, "5": 1, "6": 1, "7 to 12": 13}, "modes_that_carry_the_most_heat": [{"branch": 1, "at": "q = (1/17, 0, 0)", "equivalent_wavevectors": 4, "frequency_cm-1": 22, "speed_km_per_s": 3.9, "lifetime_ps": 260, "percent_of_heat": 8.2}, {"branch": 1, "at": "q = (1/17, 1/17, 1/13)", "equivalent_wavevectors": 8, "frequency_cm-1": 36, "speed_km_per_s": 3.7, "lifetime_ps": 88, "percent_of_heat": 3.7}, {"branch": 1, "at": "q = (0, 0, 1/13)", "equivalent_wavevectors": 2, "frequency_cm-1": 20, "speed_km_per_s": 3.8, "lifetime_ps": 250, "percent_of_heat": 3.3}, {"branch": 2, "at": "q = (0, 0, 1/13)", "equivalent_wavevectors": 2, "frequency_cm-1": 20, "speed_km_per_s": 3.8, "lifetime_ps": 250, "percent_of_heat": 3.3}, {"branch": 1, "at": "q = (1/17, 1/17, 0)", "equivalent_wavevectors": 4, "frequency_cm-1": 30, "speed_km_per_s": 3.7, "lifetime_ps": 140, "percent_of_heat": 3.3}, {"branch": 2, "at": "q = (1/17, 1/17, 0)", "equivalent_wavevectors": 4, "frequency_cm-1": 31, "speed_km_per_s": 3.8, "lifetime_ps": 120, "percent_of_heat": 2.9}, {"branch": 3, "at": "q = (1/17, 0, 1/13)", "equivalent_wavevectors": 8, "frequency_cm-1": 50, "speed_km_per_s": 6.5, "lifetime_ps": 16, "percent_of_heat": 2.3}, {"branch": 3, "at": "q = (1/17, 0, 0)", "equivalent_wavevectors": 4, "frequency_cm-1": 37, "speed_km_per_s": 6.6, "lifetime_ps": 20, "percent_of_heat": 1.8}], "heat_capacity_weighted_anharmonic_linewidth_percent_of_frequency": 6.2, "that_linewidth_without_four_phonon_scattering_percent": 2.8, "cubic_forces_at_classical_thermal_displacements_percent_of_harmonic": 14, "four_phonon_percent_of_heat_carrying_phonons_scattering": 15, "tunnelling_percent_of_conductivity": 4}, "ground_state": {"method": "r²SCAN", "program": "dft", "energy_above_hull_meV_per_atom": 54, "magnetic_order": "none"}, "notes_on_the_results": {"notes": ["The conductivity would be 30% higher without four-phonon scattering, and unchanged in the relaxation-time approximation.", "Our own correction for the longest sound waves, which phono3py's mesh samples poorly, gives 12% of the conductivity.", "The grains' walls are taken to scatter every phonon. The conductivity in grains includes 0.28 W/(m K) of tunnelling, which was calculated again with the walls' scattering added to the modes' widths. The values by axis within one grain include tunnelling.", "Tunnelling isn't calculated again for the mean values without four-phonon scattering and with one isotope of each element, but is held at 0.28 W/(m K).", "By the fitted force constants, the lowest optical mode at Γ is 147 cm⁻¹, moving the atoms mostly along c, with 68% of its kinetic energy on O (67% on O2) and 32% on Ca; and the lowest mode of the waves that double the cell, at Z, is 96 cm⁻¹, moving the atoms mostly perpendicular to c, with 90% of its kinetic energy on Sr. A mode can be low because its atoms are heavy, so these shares needn't show which atom is held most loosely.", "At 300 K its phonons are strongly damped. Heat then also shifts their frequencies, which is left out, and can change the value by a third or more.", "A separate calculation of its harmonic spectrum, by frozen waves, found no imaginary mode at its own wavevectors.", "The remaining notes are on the crystal's structure and ground state.", "Another structure of this formula, one from Alexandria in space group R-3m, lies 26 meV per atom below the crystal."]}, "run_times": {"this_property": ["Drawing of randomly displaced supercells: 2 s on 4 vCPUs (AMD EPYC).", "r²SCAN single point, 99 runs: from 3 s (20 atoms, 2×2×2 k-mesh) to 42 s (32 atoms, 2×2×2 k-mesh) on 4 vCPUs, summing to 15 min.", "r²SCAN single point (32 atoms, 18 k-points): 6 s on 16 vCPUs (AMD EPYC).", "r²SCAN DFPT permittivity and Born charges with their ground state (4 atoms, 150 k-points, further k-points of its own for the field's response): 7 s on 4 vCPUs (Intel Xeon 6975P-C).", "phono3py and FourPhonon, phonon Boltzmann transport with three-phonon scattering and randomly sampled four-phonon processes, after a fit of force constants to given forces (4 atoms, 3,757 three-phonon q-points): 1.8 min on 16 vCPUs (Intel Xeon).", "Together these used 91 vCPU-minutes."]}}